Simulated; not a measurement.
{"formula": "NaCa3SbO6", "space_group": "R-3c", "property": "electric field gradients and quadrupole couplings", "method": {"name": "r²SCAN", "program": "dft", "known_error": "In our tests on 74 crystals, 83 quadrupole couplings of various elements lay typically 10% from the measured ones, and within 25% four times in five, though small ones can be far off."}, "notes": ["The gradients are for atoms at rest. Vzz is the tensor's principal value of largest size. A coupling is the size of eQVzz/h, for the isotope's tabulated quadrupole moment Q (Stone, IAEA, INDC(NDS)-0833, 2021).", "Spin–orbit coupling is left out, which can move the gradients at and beside Sb. In our tests it moved some heavy elements' by next to nothing, and Bi's in Bi₂Se₃ by over half.", "The remaining notes are on the crystal's structure and ground state.", "The gap in r²SCAN is typically 20 to 30% too narrow, by our tests."], "caution": "Some of these results are doubtful; see the notes after them.", "values": {"sites": {"Na": {"Vzz_1e21_V_per_m2": -0.94, "asymmetry": 0.0, "isotope": "23Na", "quadrupole_coupling_size_MHz": 2.36, "highest_NQR_line_MHz": 1.18}, "Ca": {"Vzz_1e21_V_per_m2": 2.27, "asymmetry": 0.89, "isotope": "43Ca", "quadrupole_coupling_size_MHz": 2.24, "highest_NQR_line_MHz": 0.438}, "Sb": {"Vzz_1e21_V_per_m2": 0.32, "asymmetry": 0.0, "Vzz_axis": "along c", "isotope": "121Sb", "quadrupole_coupling_size_MHz": 4.19, "highest_NQR_line_MHz": 1.26}, "O": {"Vzz_1e21_V_per_m2": 6.96, "asymmetry": 0.15, "isotope": "17O", "quadrupole_coupling_size_MHz": 4.31, "highest_NQR_line_MHz": 1.29}}}, "structure": {"cell": {"a": 9.391, "c": 11.206}, "sites": [["Na", "6a", 0, 0, 0.25], ["Ca", "18e", 0.3443, 0, 0.25], ["Sb", "6b", 0, 0, 0], ["O", "36f", 0.0358, 0.1905, 0.3998]], "relaxed_in": "r²SCAN", "starting_structure": "a guess, made by putting other elements into another crystal's structure, and relaxing or resizing it with learned potentials"}, "ground_state": {"method": "r²SCAN", "program": "dft", "energy_above_hull_meV_per_atom": 0, "magnetic_order": "none"}, "notes_on_the_results": {"notes": ["By Löwdin's projections, Sb's p orbital along the axis of Vzz holds 0.64 electrons, and the two across it 0.62 each on average. These counts move charge from anions to cations, so they compare only between sites with like neighbours, and to about 0.03 electron. In our tests an imbalance of under 0.2 electron followed the gradient poorly.", "Where the asymmetry is near 1, Vzz's sign and axis say little."]}, "run_times": {"this_property": ["r²SCAN single point with electric field gradients (22 atoms, 128 k-points): 10 s on 4 vCPUs (AMD EPYC).", "r²SCAN single point (22 atoms, 128 k-points): 15 s on 4 vCPUs (AMD EPYC).", "Together these used 1.7 vCPU-minutes."]}}